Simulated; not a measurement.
{"formula": "Ca6Mg5Al2Si11O36", "space_group": "P1", "property": "orbital make-up of the electronic states", "method": {"name": "r²SCAN, with Löwdin's projections of the states", "program": "our DFT code", "known_error": "In our tests on 61 crystals, our DFT code and VASP agreed within 0.05 eV on a centre and 1 point on a share nine times in ten, but another choice of orbitals often changes a share by 10 to 60% of itself, and typically moves a centre by 0.1 eV, or by 0.3 for an early metal's d and 0.7 for a metal's p."}, "notes": ["Our DFT code projects the states on free atoms' orbitals, made orthogonal by Löwdin's method, and our own script averages over energy, so counts and shares are approximate.", "A shell's centre is the mean energy of the middle 80% of its filled states, over all its element's atoms, and its marks are the means around their 10% and 90% points. Its count includes its share of the bonds, so a formally empty shell has one too.", "What a shell has below the lowest energy that is counted, as in the 2s bands of N, O and F, is left out, so its count can be short.", "Energies are from the valence-band top, and states are counted down to −12 eV. A shell may have gaps between its marks, so its centre is a mean and needn't be a level. Weight in a distant band can pull a mark far out, and the centre too.", "The shares of the highest filled and the lowest empty state are means over any states that are degenerate with them. Those within 0.3 eV can differ, since a flatter band nearby can outweigh that state.", "The empty d shell of Ca is projected on for the shares, and not for the counts.", "The d shell of Ca is wide enough to take in part of the neighbours' states, so its weight in the filled states can be too high.", "The remaining notes are on the crystal's structure and ground state.", "The gap in r²SCAN is typically 20 to 30% too narrow, by our tests."], "caution": "Some of these results are doubtful; see the notes after them.", "structure": {"cell": {"a": 6.576, "b": 6.573, "c": 15.815, "alpha": 78.02, "beta": 78.24, "gamma": 84.58}, "sites": [["Ca", "1a", 0, 0, 0], ["Ca", "1a", 0.0065, 0.997, 0.6689], ["Ca", "1a", 0.6032, 0.3919, 0.5008], ["Ca", "1a", 0.6076, 0.39, 0.8351], ["Ca", "1a", 0.6089, 0.4003, 0.1651], ["Ca", "1a", 1.0034, 0.9996, 0.3335], ["Mg", "1a", 0.2135, 0.7877, 0.5003], ["Mg", "1a", 0.2137, 0.7908, 0.1664], ["Mg", "1a", 0.3958, 0.6062, 0.3334], ["Mg", "1a", 0.3984, 0.61, 0.9982], ["Mg", "1a", 0.3992, 0.6022, 0.6668], ["Al", "1a", 0.2228, 0.7878, 0.8329], ["Al", "1a", 0.6969, 0.8846, 0.8427], ["Si", "1a", 0.1117, 0.3157, 0.4943], ["Si", "1a", 0.1134, 0.3211, 0.1601], ["Si", "1a", 0.1172, 0.3125, 0.826], ["Si", "1a", 0.4985, 0.0779, 0.3399], ["Si", "1a", 0.4992, 0.0807, 0.0081], ["Si", "1a", 0.5047, 0.0759, 0.6759], ["Si", "1a", 0.684, 0.8888, 0.5067], ["Si", "1a", 0.6845, 0.8933, 0.1742], ["Si", "1a", 0.9245, 0.5046, 0.3275], ["Si", "1a", 0.927, 0.503, 0.6606], ["Si", "1a", 0.931, 0.5064, 0.9903], ["O", "1a", 0.1007, 0.671, 0.2974], ["O", "1a", 0.1042, 0.6686, 0.6311], ["O", "1a", 0.1081, 0.6751, 0.9569], ["O", "1a", 0.1911, 0.0862, 0.1901], ["O", "1a", 0.1955, 0.0828, 0.5248], ["O", "1a", 0.2011, 0.0752, 0.8541], ["O", "1a", 0.277, 0.4931, 0.464], ["O", "1a", 0.2771, 0.4969, 0.7992], ["O", "1a", 0.2797, 0.4974, 0.1301], ["O", "1a", 0.3325, 0.9013, 0.3694], ["O", "1a", 0.333, 0.9025, 0.0365], ["O", "1a", 0.3383, 0.8936, 0.7108], ["O", "1a", 0.4084, 0.312, 0.9775], ["O", "1a", 0.409, 0.3052, 0.6452], ["O", "1a", 0.417, 0.3111, 0.3082], ["O", "1a", 0.4866, 0.725, 0.8668], ["O", "1a", 0.5083, 0.7217, 0.5367], ["O", "1a", 0.5086, 0.7265, 0.2029], ["O", "1a", 0.6311, 0.0761, 0.0891], ["O", "1a", 0.6362, 0.0666, 0.4184], ["O", "1a", 0.6547, 0.0721, 0.7466], ["O", "1a", 0.6686, 0.0286, 0.5843], ["O", "1a", 0.6784, 0.0279, 0.2531], ["O", "1a", 0.683, 0.0357, 0.9249], ["O", "1a", 0.6911, 0.5853, 0.358], ["O", "1a", 0.6941, 0.5846, 0.6916], ["O", "1a", 0.6975, 0.5906, 0.017], ["O", "1a", 0.9162, 0.809, 0.1414], ["O", "1a", 0.9176, 0.8077, 0.4767], ["O", "1a", 0.9367, 0.3675, 0.2486], ["O", "1a", 0.9363, 0.3642, 0.5825], ["O", "1a", 0.9474, 0.3571, 0.9158], ["O", "1a", 0.9552, 0.8034, 0.8108], ["O", "1a", 0.9728, 0.3268, 0.4158], ["O", "1a", 0.9738, 0.3387, 0.0814], ["O", "1a", 0.9772, 0.3268, 0.749]], "relaxed_in": "r²SCAN", "starting_structure": "a calculated one from the Materials Project"}, "values": {"filled_shells": {"Al 3p": {"electrons_per_atom": 0.7, "centre_eV": -3.58, "lower_mark_eV": -5.5, "upper_mark_eV": -1.3}, "Si 3p": {"electrons_per_atom": 0.9, "centre_eV": -4.4, "lower_mark_eV": -6.9, "upper_mark_eV": -1.8}, "O 2p": {"electrons_per_atom": 5.3, "centre_eV": -2.54, "lower_mark_eV": -5.7, "upper_mark_eV": -0.6}}, "shares_within_0.3_eV_of_the_valence_band_top_percent": {"O 2p": 96, "Ca 3d": 1, "Si 3p": 1, "the rest": 2}, "shares_within_0.3_eV_of_the_conduction_band_bottom_percent": {"Ca 3d": 9, "O 2p": 4, "Si 3p": 1, "Al 3p": 1, "the rest": 86}, "shares_of_the_highest_filled_state_percent": {"O 2p": 95, "Ca 3d": 1, "Al 3p": 1, "the rest": 2}, "shares_of_the_lowest_empty_state_percent": {"Ca 3d": 7, "O 2p": 2, "the rest": 91}}, "ground_state": {"method": "r²SCAN", "program": "our DFT code", "energy_above_hull_meV_per_atom": 5, "magnetic_order": "none"}, "notes_on_the_results": {"notes": ["The rest of the states lies in shells that aren't named, such as most elements' outer s, or in no orbital, as between the atoms. At the conduction-band bottom it is so large that the named shells are a poor description. Most metals' empty p shells aren't projected on, so their neighbours' counts and shares take in part of that weight."]}, "run_times": {"this_property": ["Our DFT code, r²SCAN single point with density of states, 2 runs (60 atoms, 48 k-points, 324-point k-mesh for the density of states): 12 to 13 min each on 16 vCPUs (AMD EPYC).", "Of these, the runs added for the analysis of the shells (methods run: r²SCAN) used 3.5 vCPU-hours.", "Of these, the runs added for the analysis of the band edges (methods run: r²SCAN) used 3.2 vCPU-hours.", "A calculation may also rest on runs that weren't added for it."]}}